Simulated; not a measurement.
{"formula": "Ba2Sr", "space_group": "Immm", "property": "Bader charges", "method": {"name": "r²SCAN, with Bader's analysis of the density", "program": "our DFT code", "known_error": "In our tests on over 100 crystals, our DFT code's and VASP's mean charges of an element differed by 0.01 e in the median, and by about 0.3 e at most, in perchlorates, where our DFT code's match a calculation with all the electrons."}, "notes": ["A Bader charge is not an oxidation state: in a salt it's usually smaller, and in an alloy it also counts how the atoms share the space.", "Our own script averages the atoms' charges, and gives any maximum of the density on a bond between two like atoms of a non-metal or metalloid to those atoms."], "caution": "Some of these results are doubtful; see the notes after them.", "values": {"mean_charges_e": null}, "structure": {"cell": {"a": 4.309, "b": 6.823, "c": 12.968}, "sites": [["Ba", "4i", 0, 0, 0.3328], ["Sr", "2a", 0, 0, 0]], "relaxed_in": "r²SCAN", "starting_structure": "a calculated one from the Alexandria database"}, "ground_state": {"method": "r²SCAN", "program": "our DFT code", "energy_above_hull_meV_per_atom": 22, "magnetic_order": "ferromagnetic", "kind_of_order_is_decided_in_this_method": false}, "notes_on_the_results": {"notes": ["A run for this analysis departs from the ground state's: the energy differs by over 25 meV per atom. So one of the two isn't converged, or they are in different states. For that reason its figures, which follow, don't count as the crystal's values.", "Bader charges, in e, as each element's mean: Ba +0.23 and Sr −0.46.", "The atoms' regions have mean volumes, in Å³, of: Ba 59.1 and Sr 72.4.", "The remaining notes are on the crystal's structure and ground state.", "The magnetic order is undecided, since a rougher run with opposed spins, which are slight within the atomic spheres, ended near or below parallel spins and wasn't followed up. DFT often gives a metal weak moments that the real one lacks, so this one's may not be real."]}, "run_times": {"this_property": ["Our DFT code, r²SCAN single point with Bader charges, 2 runs (3 atoms, 1,152 k-points, spin-polarised): 33 to 83 s each on 16 vCPUs."]}}